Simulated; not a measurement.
{"formula": "N2O5", "space_group": "P6_3/mmc", "property": "orbital make-up of the electronic states", "method": {"name": "r²SCAN+rVV10, with Löwdin's projections of the states", "program": "our DFT code", "known_error": "In our tests on 61 crystals, our DFT code and VASP agreed within 0.05 eV on a centre and 1 point on a share nine times in ten, but another choice of orbitals often changes a share by 10 to 60% of itself, and typically moves a centre by 0.1 eV, or by 0.3 for an early metal's d and 0.7 for a metal's p."}, "notes": ["Our DFT code projects the states on free atoms' orbitals, made orthogonal by Löwdin's method, and our own script averages over energy, so counts and shares are approximate.", "A shell's centre is the mean energy of the middle 80% of its filled states, over all its element's atoms, and its marks are the means around their 10% and 90% points. Its count includes its share of the bonds, so a formally empty shell has one too.", "Energies are from the valence-band top, and states are counted down to −12 eV. A shell may have gaps between its marks, so its centre is a mean and needn't be a level. Weight in a distant band can pull a mark far out, and the centre too.", "The shares of the highest filled and the lowest empty state are means over any states that are degenerate with them. Those within 0.3 eV can differ, since a flatter band nearby can outweigh that state.", "The rest of the states lies in shells that aren't named, such as most elements' outer s, or in no orbital, as between the atoms."], "caution": "Some of these results are doubtful; see the notes after them.", "structure": {"cell": {"a": 5.362, "c": 6.357}, "sites": [["N", "2b", 0, 0, 0.25], ["N", "2c", "1/3", "2/3", 0.25], ["O", "4f", "1/3", "2/3", 0.0743], ["O", "6h", 0.8649, 0.7298, 0.25]], "relaxed_in": "r²SCAN+rVV10", "starting_structure": "a measured one from the Crystallography Open Database"}, "values": {"filled_shells": {"N 2p": {"electrons_per_atom": 2.0, "centre_eV": -9.99, "lower_mark_eV": -11.9, "upper_mark_eV": -7.3}, "O 2p": {"electrons_per_atom": 4.1, "centre_eV": -4.79, "lower_mark_eV": -11.1, "upper_mark_eV": -0.9}}, "shares_within_0.3_eV_of_the_valence_band_top_percent": {"O 2p": 99}, "shares_within_0.3_eV_of_the_conduction_band_bottom_percent": {"O 2p": 55, "N 2p": 44, "the rest": 2}, "shares_of_the_highest_filled_state_percent": {"O 2p": 100}, "shares_of_the_lowest_empty_state_percent": {"O 2p": 55, "N 2p": 42, "the rest": 3}}, "ground_state": {"method": "r²SCAN+rVV10", "program": "our DFT code", "energy_above_hull_meV_per_atom": 32, "magnetic_order": "none"}, "notes_on_the_results": {"notes": ["What a shell has below the lowest energy that is counted, as in the 2s bands of N, O and F, is left out, so its count can be short. That limit may run through a band here, so the marks and centres of N 2p and O 2p may depend on it.", "The remaining notes are on the crystal's structure and ground state.", "In our tests on crystals of molecules, so narrow a gap in r²SCAN+rVV10 was typically 25 to 40% narrower than HSE06's, which may itself be too narrow."]}, "run_times": {"this_property": ["Our DFT code, r²SCAN+rVV10 single point with density of states (14 atoms, 144 k-points, 1,296-point k-mesh for the density of states): 13 s on 16 vCPUs (AMD EPYC)."]}}